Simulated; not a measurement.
{"formula": "Cs2OsO3", "space_group": "P6_3/mmc", "property": "electric field gradients and quadrupole couplings", "method": {"name": "r²SCAN+rVV10", "program": "dft", "known_error": "These runs use the DFT code's usual PAW data, as the ground state did."}, "notes": ["The gradients are for atoms at rest. Vzz is the tensor's principal value of largest size. A coupling is the size of eQVzz/h, for the isotope's tabulated quadrupole moment Q (Stone, IAEA, INDC(NDS)-0833, 2021). A site's number counts its element's sites in the structure's order.", "Spin–orbit coupling is left out, which can move the gradients at and beside Os. In our tests it moved some heavy elements' by next to nothing, and Bi's in Bi₂Se₃ by over half.", "We haven't compared a gradient at Os with measurement, so the known error doesn't cover it.", "The gradients are those of the magnetic state, whose order, uneven filling of the orbitals or slight distortion can give a site a gradient or an asymmetry that the structure's symmetry forbids. Where it makes a site's atoms differ, the largest is given. An NQR line leaves out the hyperfine field of that order, which would split it.", "The gradient at Os depends on how its open d shell is filled, which spin–orbit coupling, left out here, can change. In our tests on four salts of Fe with nearly degenerate d orbitals, the splittings were mostly 1.6 to 3 times too large.", "The remaining notes are on the crystal's structure and ground state.", "Without a U, the gap in r²SCAN+rVV10 of a compound with moments on an open d shell can be several times too narrow.", "With spin–orbit coupling a gap in r²SCAN+rVV10 is usually too narrow, so it needn't be nearer the real one than the gap without.", "The magnetic orders were compared without spin–orbit coupling, which is strong on Os, and can change which is lowest.", "r²SCAN+rVV10 can choose the wrong magnetic order, or give one to a crystal that really has none."], "caution": "Some of these results are doubtful; see the notes after them.", "values": {"sites": {"Cs1": {"Vzz_1e21_V_per_m2": -9.62, "asymmetry": 0.0, "isotope": "133Cs", "quadrupole_coupling_size_MHz": 0.798, "highest_NQR_line_MHz": 0.171}, "Cs2": {"Vzz_1e21_V_per_m2": 4.26, "asymmetry": 0.0, "isotope": "133Cs", "quadrupole_coupling_size_MHz": 0.354, "highest_NQR_line_MHz": 0.076}, "Os": {"Vzz_1e21_V_per_m2": 7.78, "asymmetry": 0.0, "Vzz_axis": "along c", "isotope": "189Os", "quadrupole_coupling_size_MHz": 162, "highest_NQR_line_MHz": 80.9}, "O": {"Vzz_1e21_V_per_m2": 3.24, "asymmetry": 0.83, "isotope": "17O", "quadrupole_coupling_size_MHz": 2.0, "highest_NQR_line_MHz": 0.545}}}, "structure": {"cell": {"a": 6.766, "c": 8.226}, "sites": [["Cs", "2a", 0, 0, 0], ["Cs", "2c", "1/3", "2/3", 0.25], ["Os", "2d", "1/3", "2/3", 0.75], ["O", "6h", 0.8183, 0.6366, 0.25]], "relaxed_in": "r²SCAN+rVV10", "starting_structure": "a calculated one from the Alexandria database"}, "ground_state": {"method": "r²SCAN+rVV10", "program": "dft", "energy_above_hull_meV_per_atom": 67, "magnetic_order": "antiferromagnetic"}, "notes_on_the_results": {"notes": ["By Löwdin's projections in the DFT code, Os's d orbitals hold 6.04 electrons, and dxy + dx²−y² − (dxz + dyz)/2 − dz² is −1.05, with z along the axis of Vzz. These counts move charge from anions to cations, so they compare only between sites with like neighbours, and to about 0.03 electron. A positive imbalance makes Vzz more positive, but uneven p orbitals, which aren't counted, often outweigh it.", "Where the asymmetry is near 1, Vzz's sign and axis say little."]}, "run_times": {"this_property": ["r²SCAN+rVV10 single point with electric field gradients (12 atoms, 180 k-points, spin-polarised): 79 s on 4 vCPUs (Intel Xeon).", "r²SCAN+rVV10 single point (12 atoms, 180 k-points, spin-polarised): 16 s on 16 vCPUs (AMD EPYC).", "Together these used 9.5 vCPU-minutes."]}}